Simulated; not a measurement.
{"formula": "Sr2Pt3In4", "space_group": "P-62m", "property": "electric field gradients and quadrupole couplings", "method": {"name": "r²SCAN", "program": "dft", "known_error": "These runs use's own PAW data, which differ from the ground state's."}, "notes": ["The gradients are for atoms at rest. Vzz is the tensor's principal value of largest size. A coupling is the size of eQVzz/h, for the isotope's tabulated quadrupole moment Q (Stone, IAEA, INDC(NDS)-0833, 2021). A site's number counts its element's sites in the structure's order.", "Spin–orbit coupling is left out, which can move the gradients at and beside Pt and In. In our tests it moved some heavy elements' by next to nothing, and Bi's in Bi₂Se₃ by over half."], "caution": "Some of these results are doubtful; see the notes after them.", "values": {"sites": {"Sr1": {"Vzz_1e21_V_per_m2": -2.66, "asymmetry": 0.0, "isotope": "87Sr", "quadrupole_coupling_size_MHz": 19.6, "highest_NQR_line_MHz": 3.27}, "Sr2": {"Vzz_1e21_V_per_m2": 3.15, "asymmetry": 0.42, "isotope": "87Sr", "quadrupole_coupling_size_MHz": 23.2, "highest_NQR_line_MHz": 3.81}, "Sr3": {"Vzz_1e21_V_per_m2": -3.7, "asymmetry": 0.73, "isotope": "87Sr", "quadrupole_coupling_size_MHz": 27.3, "highest_NQR_line_MHz": 4.34}, "Pt1": {"Vzz_1e21_V_per_m2": -6.43, "asymmetry": 0.69, "Vzz_axis": "at right angles to c (towards a neighbouring In)"}, "Pt2": {"Vzz_1e21_V_per_m2": 24.2, "asymmetry": 0.08, "Vzz_axis": "at right angles to c (towards a neighbouring Sr)"}, "Pt3": {"Vzz_1e21_V_per_m2": -13.3, "asymmetry": 0.78, "Vzz_axis": "at right angles to c (towards a neighbouring In)"}, "In1": {"Vzz_1e21_V_per_m2": 24.8, "asymmetry": 0.0, "isotope": "115In", "quadrupole_coupling_size_MHz": 463, "highest_NQR_line_MHz": 77.2}, "In2": {"Vzz_1e21_V_per_m2": 8.27, "asymmetry": 0.33, "isotope": "115In", "quadrupole_coupling_size_MHz": 154, "highest_NQR_line_MHz": 25.5}, "In3": {"Vzz_1e21_V_per_m2": -6.18, "asymmetry": 0.12, "isotope": "115In", "quadrupole_coupling_size_MHz": 115, "highest_NQR_line_MHz": 19.2}, "In4": {"Vzz_1e21_V_per_m2": 5.11, "asymmetry": 0.77, "isotope": "115In", "quadrupole_coupling_size_MHz": 95.5, "highest_NQR_line_MHz": 15.1}}}, "structure": {"cell": {"a": 14.725, "c": 4.544}, "sites": [["Sr", "2c", "1/3", "2/3", 0], ["Sr", "3f", 0.4482, 0, 0], ["Sr", "3g", 0.8131, 0, 0.5], ["Pt", "3f", 0.1815, 0, 0], ["Pt", "3f", 0.6476, 0, 0], ["Pt", "6k", 0.1698, 0.4823, 0.5], ["In", "1a", 0, 0, 0], ["In", "3g", 0.2772, 0, 0.5], ["In", "6j", 0.1839, 0.3793, 0], ["In", "6k", 0.1245, 0.645, 0.5]], "relaxed_in": "r²SCAN", "starting_structure": "a calculated one from the Materials Project"}, "ground_state": {"method": "r²SCAN", "program": "dft", "energy_above_hull_meV_per_atom": 0, "magnetic_order": "none"}, "notes_on_the_results": {"notes": ["At Pt1, a coarser mesh of k-points changes the gradient by 6%.", "At Pt3, a coarser mesh of k-points changes the gradient by 5%.", "By Löwdin's projections in the DFT code, Pt1's d orbitals hold 9.12 electrons, and dxy + dx²−y² − (dxz + dyz)/2 − dz² is +0.03, with z along the axis of Vzz; Pt2's d orbitals hold 9.13 electrons, and dxy + dx²−y² − (dxz + dyz)/2 − dz² is −0.08, with z along the axis of Vzz; Pt3's d orbitals hold 9.14 electrons, and dxy + dx²−y² − (dxz + dyz)/2 − dz² is +0.02, with z along the axis of Vzz. These counts move charge from anions to cations, so they compare only between sites with like neighbours, and to about 0.03 electron. A positive imbalance makes Vzz more positive, but uneven p orbitals, which aren't counted, often outweigh it.", "The gradient at Pt1, Pt2 and Pt3 is what is left of large parts that cancel.", "At Sr1, Sr2, Sr3, In1, In2, In3 and In4, a coarser mesh of k-points may change the gradient by up to a quarter, or by 0.04 × 10²¹ V/m² where it is small.", "We haven't compared a gradient at Pt1, Pt2 and Pt3 with measurement, so the known error doesn't cover it."]}, "run_times": {"this_property": ["r²SCAN single point with electric field gradients (36 atoms, 192 k-points): 59 s on 16 vCPUs (Intel Xeon).", "r²SCAN single point with electric field gradients on a coarser k-mesh as a check (36 atoms, 81 k-points): 2.8 min on 4 vCPUs (Intel Xeon).", "r²SCAN single point (36 atoms, 176 k-points): 1.9 min on 16 vCPUs (AMD EPYC).", "Together these used 57 vCPU-minutes."]}}